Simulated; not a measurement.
{"formula": "RaCaGe", "space_group": "P4/nmm", "property": "spin–orbit splittings at the band edges", "method": {"name": "r²SCAN with spin–orbit coupling", "program": "our DFT code", "known_error": "In our tests on 11 semiconductors with no atom heavier than tellurium, r²SCAN's split-off energies were typically 5% under the measured ones (in Carrier and Wei, arXiv:cond-mat/0403409), while its gaps are usually too narrow, and its spin splittings have had only one test against measurement (Sakano et al., arXiv:1205.3005)."}, "notes": ["The bands, and so the gap, were made self-consistent with spin–orbit coupling, with no atom moved.", "The crystal has an inversion, which with time reversal keeps every level twofold, so no band's spins are split.", "The remaining notes are on the crystal's structure and ground state.", "Nearly all the compounds of Ra from which the hull is built are copies of like elements' compounds, so a missing competing phase is likelier than usual."], "caution": "The crystal's structure or ground state is in some doubt; see the notes after the results.", "structure": {"origin_choice": 2, "cell": {"a": 5.139, "c": 8.11}, "sites": [["Ra", "2c", 0.25, 0.25, 0.3617], ["Ca", "2a", 0.75, 0.25, 0], ["Ge", "2c", 0.25, 0.25, 0.7884]], "relaxed_in": "r²SCAN", "starting_structure": "a guess, made by putting other elements into another crystal's structure, with its cell estimated from like compounds, by learned potentials and a fit to DFT's volumes"}, "values": {"r²SCAN_gap_without_the_coupling_eV": 0.27, "r²SCAN_gap_with_the_coupling_eV": 0.2, "valence_top_at": "Γ", "conduction_bottom_at": "Γ", "valence_spin_splitting_meV": 0, "valence_spin_splitting_coefficient_α_eV_Å": 0, "conduction_spin_splitting_meV": 0, "conduction_spin_splitting_coefficient_α_eV_Å": 0}, "ground_state": {"method": "r²SCAN", "program": "our DFT code", "energy_above_hull_meV_per_atom": 0, "magnetic_order": "none"}, "repeats": [{"of": "a study of the band edges with spin–orbit coupling", "report": ["VASP calculated the crystal again in r²SCAN with spin–orbit coupling, self-consistently and with no atom moved. VASP's levels were taken at the k-points of our DFT code's edges. The bands without the coupling are our DFT code's.", "Band gap with the coupling: 0.19 eV, direct, at Γ.", "Without the coupling, neither edge is a threefold level that lies clear of the other bands, so no split-off energy is given.", "The crystal has an inversion, which with time reversal keeps every level twofold, so no band's spins are split."]}], "notes_on_the_results": {"notes": ["Without the coupling, neither edge is a threefold level that lies clear of the other bands, so no split-off energy is given.", "The remaining notes are on the crystal's structure and ground state.", "An estimate puts this formula's other structure higher. It rests on a stored DFT result in our DFT code's r²SCAN+rVV10, shifted by a fit to the scale of our DFT code's r²SCAN. Only the shift depends on a structure that a learned potential relaxed.", "In r²SCAN, a gap as narrow as this crystal's is often half the real one, or less."]}, "run_times": {"this_property": ["Our DFT code, r²SCAN+SOC single point with band energies (6 atoms, 64 k-points, with a search for the band edges over many further k-points): 81 s on 16 vCPUs (Intel Xeon)."]}}